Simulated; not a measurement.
{"film": "amorphous In–Ga oxide (In:Ga = 2:1)", "defect": "one H in an oxygen vacancy", "method": "Plane-wave PAW DFT in VASP 6.6.1, with the potentials In_d, Ga_d_GW, Zn, O and H, at 450 eV, in a periodic amorphous cell of about 72 metal atoms, made self-consistent at the one k-point (¼, ¼, ¼). Each run begins with a rough one in PBEsol, which in a charged cell gives a BRMIX warning, as it starts from neutral atoms. Every run is a single point at a structure that r²SCAN relaxed in our DFT code, in a cell that a learned potential had quenched. A defect's structure is a minimum from a search about one site. It needn't be the lowest there, nor its charge the stable one. The cell has one defect for about 100 O, and a uniform background cancels any charge. Its O are matched to the perfect film's by the least movement, which also names any vacant site, and a distance from the defect is from the nearest of that site and its H. r²SCAN and LAK are meta-GGAs, and HSE06 is a screened hybrid. A shift is a core electron's binding energy, as XPS sees it, less its element's mean in the perfect cell. An initial-state shift has no hole, and is that of the depth of r²SCAN's 1s level, for the metals too. A shift with the hole comes from the cost in total energy of taking an electron from one atom's O 1s, In 3d, Ga 2p or Zn 2p shell and out of the cell, while the valence electrons relax, without spin, and the atoms and the other core electrons are held. That cost less the 1s level's depth is set against its mean over eight O, or two atoms of that metal, drawn at random from the perfect cell, and the difference is added to the initial-state shift. A defect's cell is aligned with the perfect one on the levels of the half of the atoms that lie furthest from the defect. The atoms described are any hydroxyl's O, the nearest metal to any H on metal and, where electrons are trapped, the nearby metal or pair of metals whose spheres gain most s electrons in r²SCAN. Beside an H, those must also match the metals that hold the electrons in our DFT code. If that leaves no O or no metal, the most changed one is added, which is that within 4 Å whose 1s level the defect moves most, up or down. In, Ga and Zn count as bonded to O within 2.65, 2.35 and 2.5 Å, and to H within 2.45, 2.2 and 2.25, and H to O within 1.3.", "film's_making": "The film is modelled by 8 cubic, periodic and stoichiometric cells of 180 atoms, with no surface and no hydrogen of their own. A learned potential cooled each from a melt, at 10 K/ps from 1,900 to 700 K, at no pressure. r²SCAN relaxed the cells to zero pressure, though a cube keeps a shear stress of about 1 GPa, and aged them: it put a vacancy (neutral, and +2) or a proton at each O, or a hydride beside each metal atom, relaxed, undid that and relaxed again, and kept any form that was over 0.04 eV lower with no O–O or metal–metal bond. A wider search can still find lower ones. A sputtered or ALD film isn't made so, and its structure may differ.", "known_errors": "An initial-state shift can have the wrong sign beside a defect: in our first 450 or so defects, r²SCAN's hole added 0.4 to 1.0 eV at a hydroxyl, and took 0.3 to 1.0 eV from a metal with trapped electrons, 0.2 ± 0.1 from a hydride's metal and 0.1 ± 0.2 from an O beside a vacancy. Beside a charged defect that was alone, with no free carriers, the shifts would be roughly 0.2 eV higher for each positive charge and lower for each negative one, which can be 100% of them, and that isn't added. The few drawn atoms leave the zero of the shifts with a hole unsure by about 0.04 eV, or 8% of a shift of 0.5 eV. In five defects' cells, a cutoff of 600 eV or four k-points moved r²SCAN's shifts by at most 0.01 eV, or 2% of their mean size. Between gases, such shifts were within about 5% of those of PySCF with all electrons, though each metal had only two or three gases. No larger cell was tried, and no second code has repeated a film.", "lab_check": "Against hydroxyls' measured O 1s shifts in eight crystalline hydroxides and oxyhydroxides, r²SCAN's were 14% (0.16 eV) off on average, mostly too small, which passes our bar of 25%. LAK's and HSE06's were 12% off. In amorphous InGaZnO₄, ZnGa₂O₄ and ZnAl₂O₄, seven separations of O 1s from a metal's line, less the same in that metal's own oxide, were 92% (0.23 eV) off in r²SCAN, which misses that bar, though the sources themselves scatter by 0.1 to 0.3 eV. The shifts of metal–metal bonds in GaSe and InSe had the right sign and were 33% too small, but are too few for a test. No shift at a vacancy or a hydride was checked.", "series": "XPS shifts: single H atoms in oxygen vacancies in amorphous In–Ga oxide (In:Ga = 2:1)", "cell": {"name": "cell 5, site 170, from a later search", "atoms_with_no_defect": "In48 Ga24 O108", "side_Å": 13.2, "film's_density_g/cm³": 6.44}, "charge": "−1", "hydrogen_is": "H on metal", "metals_about_the_vacant_site_in_the_perfect_film": "InGa2", "atoms_within_4_Å_of_the_defect_or_described_below,_by_their_numbers_in_this_cell,_xyz_in_Å": "the vacant site: -0.02 0.44 -1.44; H 179: 0.00 0.00 0.00; In 9: 1.36 -0.18 -1.60; Ga 68: -1.56 -0.17 -0.12; Ga 70: -0.21 0.65 -3.52; O 138: 0.93 0.44 2.18; O 129: -1.99 1.10 1.45; O 109: -1.69 -1.70 -1.29; O 95: -2.72 0.89 -1.18; O 113: 2.66 0.72 -0.15; O 88: -2.23 -1.45 1.18; O 81: -0.43 3.44 -1.18; Ga 60: 2.16 1.65 1.37; O 126: 2.18 -1.97 0.83; O 163: -0.79 2.43 -3.69; Ga 62: 1.53 -1.25 2.46; O 119: -1.65 -0.38 -4.08; In 21: -2.20 2.73 -2.08; O 103: 1.40 -2.47 -1.86; O 112: 2.28 2.57 -2.72; Ga 50: -1.74 -1.99 -3.08; In 28: -0.52 1.78 2.89; O 91: 1.25 0.26 -4.66; Ga 69: 1.35 -3.24 -0.20; O 149: 3.35 -0.12 -2.60; O 142: 0.80 3.12 1.80; In 0: 0.68 3.93 -2.87; Ga 59: -2.82 -0.37 2.64", "about_this_form": ["This form is a minimum in r²SCAN, but not in HSE06. Relaxing it in HSE06 in our DFT code led to another structure, with a move of 0.6 Å. All values here, HSE06's included, are at r²SCAN's structure.", "A wider search in r²SCAN has since found a lower form at this site and charge.", "In r²SCAN this form's highest filled level lies over the conduction edge or within 0.3 eV of it, so in a larger cell the band may take its electrons.", "Its H is bonded as at charge +1, and metals nearby trap the two further electrons. Except in Ga-rich films with no In, such forms nearly always lie over their site's form at +1 in HSE06, even with the Fermi level at the conduction edge."], "atoms": [{"line": "O 1s of atom 126", "is": "the most changed O within 4 Å", "neighbours_(and_how_many_O_each_metal_has)": "Ga at 1.84 Å (4 O), Ga at 1.89 Å (4 O), In at 2.18 Å (5 O)", "from_the_defect_Å": 3.05, "in_the_perfect_film": "Ga at 1.87 Å (4 O), Ga at 1.94 Å (4 O), In at 2.29 Å (5 O), In at 2.42 Å (5 O)", "moved_from_there_Å": 0.15, "initial-state_shift_in_r²SCAN_eV": 0.32, "of_which_the_change_from_the_perfect_film_eV": -0.55, "shift_with_the_hole_eV": {"r²SCAN": 0.51, "LAK": 0.54, "HSE06": 0.53}}, {"line": "Ga 2p of atom 68", "is": "the nearest metal to an H on metal", "neighbours": "O at 1.90, 1.93, 1.94 and 2.06 Å; H at 1.57 Å; nearest metal Ga at 3.04 Å", "from_the_defect_Å": 1.57, "in_the_perfect_film": "O at 1.88, 1.89, 1.92, 1.97 and 2.10 Å; nearest metal Ga at 3.16 Å", "moved_from_there_Å": 0.25, "initial-state_shift_in_r²SCAN_eV": -0.18, "of_which_the_change_from_the_perfect_film_eV": -0.23, "shift_with_the_hole_eV": {"r²SCAN": -0.41, "LAK": -0.4, "HSE06": -0.46}}, {"line": "In 3d of atom 9", "is": "a metal with a share of the trapped electrons", "neighbours": "O at 2.14, 2.24 and 2.30 Å; H at 2.10 Å; nearest metal Ga at 2.62 Å", "from_the_defect_Å": 1.52, "in_the_perfect_film": "O at 2.06, 2.09, 2.13, 2.15 and 2.42 Å; nearest metal Ga at 3.07 Å", "moved_from_there_Å": 0.66, "s_electrons_gained_in_r²SCAN": 0.16, "initial-state_shift_in_r²SCAN_eV": 0.29, "of_which_the_change_from_the_perfect_film_eV": -0.09, "shift_with_the_hole_eV": {"r²SCAN": -0.27, "LAK": -0.27, "HSE06": -0.29}}, {"line": "Ga 2p of atom 70", "is": "a metal with a share of the trapped electrons", "neighbours": "O at 1.85, 1.88 and 1.90 Å; nearest metal In at 2.62 Å", "from_the_defect_Å": 2.1, "in_the_perfect_film": "O at 1.82, 1.85, 1.87 and 1.94 Å; nearest metal Ga at 3.16 Å", "moved_from_there_Å": 0.23, "s_electrons_gained_in_r²SCAN": 0.09, "initial-state_shift_in_r²SCAN_eV": -0.14, "of_which_the_change_from_the_perfect_film_eV": -0.03, "shift_with_the_hole_eV": {"r²SCAN": -0.64, "LAK": -0.72, "HSE06": -0.68}}], "other_atoms_within_4_Å": {"columns": "the atom (and its neighbours), its distance from the defect in Å, its initial-state shift in r²SCAN, and the change in that from the perfect film, in eV", "rows": ["O 138 (InGa2) 2.41 -0.02 -0.28", "O 129 (In2Ga2) 2.70 -0.27 -0.14", "O 109 (InGa2) 2.71 -0.59 0.06", "O 95 (In3Ga) 2.75 -0.01 0.09", "O 113 (In2Ga) 2.76 -0.23 -0.06", "O 88 (In2Ga2) 2.91 0.16 0.07", "O 81 (In3) 3.04 -0.14 0.10", "Ga 60 (5 O) 3.04 0.05 -0.11", "O 163 (In3Ga, was In2Ga) 3.10 0.09 0.05", "Ga 62 (4 O) 3.15 0.01 -0.25", "O 119 (InGa2) 3.20 -0.36 0.15", "In 21 (5 O) 3.23 0.00 0.07", "O 103 (In2Ga) 3.26 -0.07 -0.24", "O 112 (In3) 3.39 -0.16 -0.04", "Ga 50 (4 O, was 5 O) 3.39 -0.26 0.11", "In 28 (6 O) 3.44 -0.27 -0.17", "O 91 (In2Ga) 3.46 -0.10 -0.23", "Ga 69 (4 O) 3.52 0.12 -0.27", "O 149 (In4) 3.61 0.27 -0.14", "O 142 (In3Ga) 3.69 0.26 -0.11", "In 0 (6 O) 3.84 -0.05 0.04", "Ga 59 (5 O) 3.88 -0.02 -0.10"]}, "initial-state_shifts_in_r²SCAN_of_the_cell's_107_O": {"mean_change_from_the_perfect_film_of_the_15_within_4_Å_eV": -0.08, "greatest_eV": {"here": 0.95, "at_the_same_sites_in_the_perfect_film": 0.93}, "number_over_+0.8_eV": {"here": 4, "at_the_same_sites_in_the_perfect_film": 5}}, "rough_addition_to_the_shifts_beside_the_defect_if_it_were_alone,_with_no_background_or_free_carriers,_as_a_point_charge_in_the_film's_calculated_static_permittivity_eV": -0.17, "mean_seconds_for_one_hole_on_16_vCPUs,_with_the_last_two_starting_from_r²SCAN's_orbitals": {"the start in PBEsol": 248, "r²SCAN": 364, "LAK": 508, "HSE06": 2278}, "run_times": ["r²SCAN ground state, with core levels and field gradients, in VASP, 2 runs (180 atoms): 672 to 934 s each on 16 vCPUs (AMD EPYC).", "single points with a core hole in r²SCAN, then LAK, then HSE06, in VASP, 4 runs (180 atoms): 3,131 to 3,872 s each on 16 vCPUs (AMD EPYC, Intel Xeon).", "LAK ground state, with core levels and field gradients, in VASP (180 atoms): 1,010 s on 16 vCPUs (AMD EPYC).", "HSE06 ground state, with core levels and field gradients, in VASP (180 atoms): 3,838 s on 16 vCPUs (AMD EPYC)."]}